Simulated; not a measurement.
{"formula": "Y2TiInN", "space_group": "P4/mmm", "property": "plasma frequency and Fermi velocity", "method": {"name": "r²SCAN", "program": "The DFT code and BoltzTraP2 26.3.1", "known_error": "In our tests on 28 metals, its plasma frequencies missed the measured ones by 13% in the median and were mostly too high, most of all in the magnets Fe and FeSn, at 1.7 and 2.6 times the measured."}, "notes": ["BoltzTraP2 interpolated the bands from 201 irreducible k-points. The sums over the Fermi surface are at 300 K, without spin–orbit coupling. The plasma frequency is Drude's, unscreened. All electrons are taken to have one mean free path λ, which isn't calculated. Correlations that make electrons heavier are left out.", "These are the figures of the magnetic order that is given, and can change much with that order.", "The remaining notes are on the crystal's structure and ground state.", "r²SCAN can give a metal moments that are too large, or that the real one lacks, and can choose the wrong order."], "values": {"plasma_frequency_eV": 1.9, "rms_fermi_velocity_1e5_m_per_s": 2.77, "resistivity_times_mean_free_path_1e-16_ohm_m2": 40.1, "lowest_plasma_frequency_eV": 1.72, "highest_plasma_frequency_eV": 2.22, "resistivity_times_mean_free_path_along_best_axis_1e-16_ohm_m2": 29.4, "resistivity_times_mean_free_path_along_worst_axis_1e-16_ohm_m2": 49.1, "spin_polarisation_of_current_percent": 5}, "structure": {"cell": {"a": 4.916, "c": 4.148}, "sites": [["Y", "2e", 0, 0.5, 0.5], ["Ti", "1a", 0, 0, 0], ["In", "1c", 0.5, 0.5, 0], ["N", "1b", 0, 0, 0.5]], "relaxed_in": "r²SCAN", "starting_structure": "a calculated one from the Alexandria database"}, "ground_state": {"method": "r²SCAN", "program": "dft", "energy_above_hull_meV_per_atom": 66, "magnetic_order": "ferromagnetic"}, "notes_on_the_results": {"notes": ["The plasma frequency is 1.72 eV in the ab plane and 2.22 along c, with a root mean square of 1.90.", "The resistivity times λ is 49.1 × 10⁻¹⁶ Ω m² in the ab plane and 29.4 along c, with a harmonic mean of 40.1.", "The mean plasma frequency is 1.38 eV for the majority spin and 1.31 eV for the minority spin, which add in squares. In these sums the two spins have 0.19 and 0.18 states per eV and atom, with root-mean-square velocities of 2.80 and 2.74 × 10⁵ m/s. With one relaxation time, the current's spin polarisation is 5%, in favour of the majority spin."]}, "run_times": {"this_property": ["r²SCAN single point with band energies (5 atoms, 800 k-points, bands at 80 k-points, spin-polarised): 33 s on 4 vCPUs (Intel Xeon).", "r²SCAN single point with band energies, 2 runs (5 atoms, 800 k-points, spin-polarised): 7 s (bands at 201 k-points) and 10 s (bands at 320 k-points) on 16 vCPUs (AMD EPYC).", "BoltzTraP2, band interpolation and Boltzmann transport, 2 runs (5 atoms): 3 s (8 bands, 80 irreducible k-points) and 4 s (9 bands, 201 irreducible k-points) on 4 vCPUs (Intel Xeon).", "Together these used 7.2 vCPU-minutes."]}}